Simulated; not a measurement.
{"formula": "K2AgBi", "space_group": "Cmcm", "property": "second-order optical susceptibility", "method": {"name": "the symmetry of the structure as r²SCAN+rVV10 relaxed it, within 0.03 Å", "program": "dft", "known_error": "It is exact for that structure, but the relaxation can lose a weak distortion, and can't find one that the starting structure's symmetry forbids."}, "notes": ["The values leave out spin–orbit coupling.", "The remaining notes are on the crystal's structure and ground state.", "The gap in r²SCAN+rVV10 is typically 20 to 30% too narrow, by our tests.", "With spin–orbit coupling a gap in r²SCAN+rVV10 is usually too narrow, so it needn't be nearer the real one than the gap without."], "values": {"powder_d_pm_per_V": 0.0, "largest_d_with_pump_and_harmonic_polarised_alike_pm_per_V": 0.0}, "structure": {"cell": {"a": 10.543, "b": 8.387, "c": 6.286}, "sites": [["K", "8g", 0.1732, 0.3486, 0.25], ["Ag", "4a", 0, 0, 0], ["Bi", "4c", 0, 0.7271, 0.25]], "relaxed_in": "r²SCAN+rVV10", "starting_structure": "a measured one from the Crystallography Open Database"}, "ground_state": {"method": "r²SCAN+rVV10", "program": "dft", "energy_above_hull_meV_per_atom": 0, "magnetic_order": "none"}, "notes_on_the_results": {"notes": ["It is zero, since the crystal has an inversion centre.", "The remaining notes are on the crystal's structure and ground state.", "The crystal's relaxation began in space group C222_1 with 8 atoms in the primitive cell, and ended within 0.03 Å of the higher symmetry of space group Cmcm."]}}